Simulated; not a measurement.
{"formula": "Lu2NCl3", "space_group": "C2/m", "property": "effective masses", "method": {"name": "r²SCAN+rVV10 without spin–orbit coupling or phonons, as the bare bands' conductivity masses, averaged over each edge's carriers at 300 K", "program": "The DFT code and BoltzTraP2 26.3.1", "known_error": "In our tests against HSE06 with spin–orbit coupling, r²SCAN's mean masses were 8% off for the electrons of 12 semiconductors and 13% off for the holes of nine, which were mostly too light."}, "notes": ["A carrier's mass is the harmonic mean over directions.", "The distance to the next band is the least at one k-point, among the states within 0.1 eV of the edge.", "Values are capped at 50 mₑ. A heavier mass is only rough, and the interpolation's noise can make it far too light.", "Coordinates of k are in the reciprocal axes of the conventional cell.", "The remaining notes are on the crystal's structure and ground state.", "The gap of a halide in r²SCAN+rVV10 is typically 25 to 35% too narrow, by our tests."], "caution": "The crystal's structure or ground state is in some doubt; see the notes after the results.", "values": {"electron_mass_mₑ": 1.3, "electron_masses_by_direction_mₑ": {"along b": 0.77, "at 13° from a": 1.4, "at 13° from the normal to the ab plane": 4.7}, "electron_density_of_states_mass_mₑ": 1.5, "effective_density_of_conduction_states_at_300_K_per_cm3": 4.6e+19, "conduction_bottom_at": "zone-boundary point k = (1, 0, 0)", "distance_to_the_next_conduction_band_eV": 1.44, "hole_mass_mₑ": 2.6, "hole_masses_by_direction_mₑ": {"along b": 0.88, "at 2° from the normal to the ab plane": "over 50", "at 2° from a": "over 50"}, "hole_density_of_states_mass_mₑ": 8.1, "effective_density_of_valence_states_at_300_K_per_cm3": 5.8e+20, "valence_top_at": "zone-boundary point k = (0.5, 0.5, −0.5)", "distance_to_the_next_valence_band_eV": 0.51}, "structure": {"cell": {"a": 15.428, "b": 3.699, "c": 10.285, "beta": 120.53}, "sites": [["Lu", "4i", 0.0866, 0, 0.4535], ["Lu", "4i", 0.3632, 0, 0.2066], ["N", "4i", 0.0768, 0, 0.6577], ["Cl", "4i", 0.1629, 0, 0.0164], ["Cl", "4i", 0.2739, 0, 0.3861], ["Cl", "4i", 0.4494, 0, 0.7565]], "relaxed_in": "r²SCAN+rVV10", "starting_structure": "a calculated one from the Alexandria database"}, "ground_state": {"method": "r²SCAN+rVV10", "program": "dft", "energy_above_hull_meV_per_atom": 14, "magnetic_order": "none"}, "notes_on_the_results": {"notes": ["Holes, whose edge lies at the zone-boundary point k = (0.5, 0.5, −0.5): 0.88 mₑ along b, 830 at 2° from the normal to the ab plane and 2500 at 2° from a, with a harmonic mean of 2.64. Their density-of-states mass, with all bands and valleys, is 8.09 mₑ. At the edge's own wavevector, the next band lies 0.68 eV lower. Among the states within 0.1 eV of the edge, that vertical distance falls to about 0.51 eV.", "The remaining notes are on the crystal's structure and ground state.", "The crystal's strongest bonds, judged by their lengths, formed layers before its relaxation, and now form a three-dimensional network."]}, "run_times": {"this_property": ["r²SCAN+rVV10 single point with band energies, 5 runs (12 atoms, 40 k-points): from 7 s (bands at 64 k-points) to 34 s (bands at 281 k-points) on 16 vCPUs, summing to 1.7 min.", "r²SCAN+rVV10 single point with band energies (12 atoms, 40 k-points, bands at 1 k-point): 16 s on 4 vCPUs (Intel Xeon).", "BoltzTraP2, band interpolation and Boltzmann transport (12 atoms, 2 bands, 565 irreducible k-points): 5 s on 4 vCPUs (AMD EPYC).", "Together these used 28 vCPU-minutes."]}}